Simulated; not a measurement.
{"step": "Al(N(CH3)2)(hfac)* → Al(N(CH3)2)* + hfac*", "abbreviations": {"hfac": "hexafluoroacetylacetonate, C5HO2F6"}, "face": "θ-CuAl₂(101)", "about": "Part of a network of reactions for the thermal atomic layer deposition of CuAl2 on itself. The slab was cut from the crystal at rev-vdW-DF2's lattice (a = 6.044, c = 4.870 Å), and is 6.3 Å thick, with its lowest 42% of atoms held and Al and Cu outermost. In rev-vdW-DF2 its surface energy is 20% above that of the lowest face that was tried, (001), at chemical potentials midway between those of the film's equilibria with its two neighbouring solids. In rev-vdW-DF2's tests of this slab with Cl, CO and an adatom, a finer k-mesh than the energies' moved an energy of adsorption by up to 0.03 eV (2.5%), a wider cell (where the site was the same) by 0.01 eV (1.1%), and more held layers by 0.11 eV (10.4%), where the percentages are of those energies' mean size. By rev-vdW-DF2's static energies this ending would take up more Al even at the film's Al-poor limit, so a lone fragment here binds to a face that would probably be partly covered. The film is taken to be this form of the crystal, though it may grow in another, or be amorphous.", "method": "Plane-wave PAW DFT in our DFT code. rev-vdW-DF2 made the structures and vibrations, from starts that learned potentials proposed, and r²SCAN+rVV10, optB88-vdW and RPBE are single points on those structures. optB88-vdW is close kin to rev-vdW-DF2, so their agreement shows little, and RPBE has no dispersion, so it binds large fragments too weakly. A star marks what is adsorbed. Each fragment is alone in its cell on a clean face, where a film that grows is crowded and rough. Energies are electronic, with no zero-point energy unless they say so. The slab is Al64Cu32, with its lowest 40 atoms held, in a cell of 1.88 nm² by 25 Å, with a dipole correction. Its k-mesh is 2×2 shifted for structures and 2×2 shifted for energies, which are extrapolated from a Gaussian smearing of 0.2 eV. Each energy had a search for lower electronic states. rev-vdW-DF2's also tested for a magnet, and the other methods have spin only where it found one. Wavenumbers are with the slab held still, so by the reduced mass the stretch of a bond to one of its atoms is too low, by up to about half where that atom is much the lighter. Reactants and products are each at their lowest found, and apart, from runs that aren't among those timed here. Atoms count as bonded within 1.22 times the sum of their covalent radii plus 0.1 Å, and hollows of different stacking aren't told apart.", "search": "The learned potential PET-MAD began 32 scans, and refined the lowest, which it also tried at 24 other places. Another learned potential climbed from 32 copies of the lowest tops. DFT tried 2 of the lowest paths, and a lower one may exist. Moves between sites and conformers are taken to be faster than the step. One calculator jumped between all these structures, which is the likely cause of any warning on its trajectory's energy.", "known_errors": ["Against 15 barriers of small molecules on Ru, Rh, Ir and NiAl, derived from measurements (three are those of functionals that match molecular beams, one of them RPBE), the mean absolute error was 0.41 eV (46% of the mean size) in rev-vdW-DF2, 0.50 (55%) in r²SCAN+rVV10, 0.35 (39%) in optB88-vdW and 0.16 (18%) in RPBE. On average rev-vdW-DF2 put the 7 from the gas 0.56 eV (77%) too low, the 5 splittings on the surface 0.29 eV (31%) too low and the 3 recombinations 0.28 eV (22%) too high. In rev-vdW-DF2, 29 differences between them of over 0.2 eV (0.87 on average) were 58% off, and 86% had the right sign. So rev-vdW-DF2 missed our pass mark (0.2 eV and 25%, with differences under 50% off and 85% right in sign). RPBE met it. Trends between faces are barely tested. No measured case had a halogen, a precursor or a large ligand, or was on Mo or a silicide.", "In all 26 whole reactions that were checked against tabulated enthalpies (of metal halides, carbonyls and RuO₄), all four methods put the way from the gaseous precursor to the film too far uphill, by a mean 1.6 to 1.9 eV a molecule (47% to 57% of the mean size). Their spread doesn't show this error, and how it's shared among the steps is unknown.", "A random 162 steps were searched again on PET-MAD alone, about three times as hard and from another seed. In rev-vdW-DF2 its top was over 0.1 eV lower (about 14% of a typical barrier) in 24, and that much higher in 11. Only 10 of the lower ones were converged saddles that lead to the products, and those were at most 0.5 eV lower.", "As a test of the program alone, VASP made r²SCAN+rVV10 single points on the same structures for 1099 steps of smaller fragments without spin. Its barriers differed from our DFT code's by a mean 0.004 eV (0.6% of their mean size), and by at most 0.03."], "outcome": "The top is a saddle that was converged on DFT's forces, with a negative curvature along its mode. DFT relaxations from its two sides gave the structures before and after it. Those could stop at 0.05 eV/Å, so either may be a shelf and no true minimum. It's the highest point of a path of several stages, not all of which DFT followed.", "top_above_the_reactants_eV": {"rev-vdW-DF2": 1.69, "r²SCAN+rVV10": 1.85, "optB88-vdW": 1.74, "RPBE": 1.42, "range": "0.43 eV, 26% of their mean size (0.16 eV without RPBE)"}, "reaction_energy_eV": {"rev-vdW-DF2": 1.05, "r²SCAN+rVV10": 1.03, "optB88-vdW": 1.18, "RPBE": 1.44, "range": "0.41 eV, 35% of their mean size (0.15 eV without RPBE)", "signs": "agree"}, "rates": {"about": "By transition-state theory, at kT/h over the highest in free energy of the top and the two sides, with no tunnelling, diffusion or count of equivalent paths. Where two fragments meet, a constant is per site, and is to be multiplied by both coverages. The adsorbate's atoms vibrate harmonically on a rigid slab, with imaginary modes and those under 50 cm⁻¹ raised to that, which understates the entropy of what is loosely bound.", "°C": [200, 300, 400], "forward": {"rev-vdW-DF2_zero_point_change_to_the_top_eV": -0.08, "rev-vdW-DF2_prefactor_over_the_top_at_300_°C_per_s": "1.3e+14", "log10_rate_constant_per_s": {"rev-vdW-DF2": [-3.1, 0.0, 2.1], "r²SCAN+rVV10": [-4.8, -1.4, 1.0], "optB88-vdW": [-3.6, -0.4, 1.8], "RPBE": [-2.3, 0.4, 2.4], "range": [2.5, 1.8, 1.4], "range_without_RPBE": [1.7, 1.4, 1.1]}}, "backward": {"rev-vdW-DF2_zero_point_change_to_the_top_eV": -0.04, "rev-vdW-DF2_prefactor_over_the_top_at_300_°C_per_s": "3.1e+14", "log10_rate_constant_per_s": {"rev-vdW-DF2": [8.0, 9.2, 10.1], "r²SCAN+rVV10": [6.1, 7.6, 8.7], "optB88-vdW": [8.9, 9.9, 10.7], "RPBE": [13.0, 13.1, 13.1], "range": [6.9, 5.5, 4.4], "range_without_RPBE": [2.8, 2.3, 2.0]}}}, "in_rev-vdW-DF2": {"apart": {"Al(N(CH3)2)(hfac)*": "Al to 2 Al and 1 Cu; N to 1 Al; O to 1 Al; C to 1 Al", "Al(N(CH3)2)*": "Al to 5 Al and 1 Cu; N to 1 Al", "hfac*": "O to 1 Al; C to 1 Cu; C to 1 Al; O to 2 Al; F to 1 Al"}, "along_the_path": {"before": {"eV_against_the_top_on_the_structures_mesh": -0.25, "parting_Al1–O11_Å": 1.86, "bonded": "Al to 2 Al; O to 1 Al; C to 1 Al; O to 1 Al and 1 Cu"}, "top": {"eV_against_the_top_on_the_structures_mesh": 0.0, "parting_Al1–O11_Å": 2.43, "bonded": "Al to 4 Al and 1 Cu; O to 1 Al; C to 1 Al; O to 1 Al and 1 Cu"}, "after": {"eV_against_the_top_on_the_structures_mesh": -0.17, "parting_Al1–O11_Å": 3.35, "bonded": "Al to 5 Al and 1 Cu; O to 1 Al; C to 1 Al; O to 1 Al and 1 Cu"}}, "at_the_top": {"bonds_to_the_slab_Å": {"Al1–Al(s)": [2.73, 2.81, 2.85, 3.05], "Al1–Cu(s)": [2.89], "O11–Al(s)": [1.82], "C12–Al(s)": [2.15], "O16–Al(s)": [1.82], "O16–Cu(s)": [2.15]}, "own_bonds_Å": {"Al1–N6": 1.8, "C2–N6": 1.45, "N6–C7": 1.45, "O11–C12": 1.44, "C12–C13": 1.5, "C13–C15": 1.35, "C15–O16": 1.36, "C15–C17": 1.51, "C17–F18": 1.37, "C17–F19": 1.35, "C17–F20": 1.36, "C12–C21": 1.52, "C21–F22": 1.36, "C21–F23": 1.36, "C21–F24": 1.38}, "bader_charge_e": -1.99, "bader_charges_e": {"Al1": 1.18, "C2": 0.35, "N6": -1.39, "C7": 0.35, "O11": -1.33, "C12": 0.0, "C13": -0.01, "C15": 0.55, "O16": -1.35, "C17": 1.72, "F18": -0.64, "F19": -0.63, "F20": -0.62, "C21": 1.67, "F22": -0.62, "F23": -0.63, "F24": -0.65}, "work_function_eV": {"clean": 4.58, "with_it": 4.7}, "d_band_centre_of_the_bonded_atoms_when_clean_eV": -3.3, "largest_move_of_a_slab_atom_Å": 0.94, "wavenumbers_cm-1": "101i 25 37 39 49 52 56 61 76 80 103 113 127 132 161 172 193 220 227 229 233 270 271 300 353 356 376 388 450 474 494 512 546 598 617 617 661 686 704 775 823 858 934 962 981 1038 1046 1052 1067 1081 1107 1111 1120 1158 1178 1247 1249 1358 1393 1415 1416 1424 1444 1463 1639 2861 2866 2894 2907 2970 2981 3087", "structure_Å": "Al1 0.00 0.00 1.20; C2 -0.28 -1.50 3.62; H3 -1.01 -1.28 4.42; H4 -0.77 -2.18 2.90; H5 0.56 -2.05 4.08; N6 0.17 -0.29 2.97; C7 0.81 0.65 3.87; H8 0.13 0.96 4.68; H9 1.12 1.56 3.33; H10 1.71 0.20 4.34; O11 -0.66 2.34 1.14; C12 -1.28 3.51 1.71; C13 -0.36 4.31 2.59; H14 -0.73 4.50 3.60; C15 0.85 4.85 2.34; O16 1.55 4.81 1.18; C17 1.63 5.54 3.43; F18 2.06 6.77 3.02; F19 0.93 5.72 4.57; F20 2.75 4.83 3.75; C21 -2.44 3.06 2.59; F22 -2.06 2.22 3.59; F23 -3.07 4.11 3.17; F24 -3.40 2.37 1.88; Al(s) 0.39 -0.25 -1.81; Al(s) -0.36 2.14 -0.64; Cu(s) 2.05 -1.46 -0.22; Al(s) 2.30 1.02 -0.04; Al(s) -2.34 -0.66 -0.05; Al(s) -2.07 4.63 0.06; Cu(s) 1.86 3.35 -0.38; Al(s) 1.89 6.10 -0.06"}}, "notes": ["Whatever has over nine atoms other than H is in a wider cell than the rest. Each energy is taken against its own cell's clean slab."], "notes_on_the_results": {"doubts": ["hfac* moves an atom of the slab by 0.81 Å, so it doesn't simply lie on the face as that was cut.", "The top moves an atom of the slab by 0.94 Å, so it doesn't simply lie on the face as that was cut."]}, "run_times": ["a search for a fragment's poses with the learned potential PET-MAD (120 atoms): 1,187 s on 16 vCPUs (AMD EPYC).", "a search for a step's saddles with the learned potential PET-MAD (120 atoms): 3,112 s on 16 vCPUs (Intel Xeon).", "rev-vdW-DF2 search for a saddle and its ends in our DFT code, with the learned potential PET-MAD choosing the steps, 2 runs (120 atoms): 1,126 to 1,184 s each on 16 vCPUs (AMD EPYC).", "rev-vdW-DF2 relaxation of a slab in our DFT code (96 atoms): 142 s on 16 vCPUs (Intel Xeon).", "rev-vdW-DF2 single point on a slab in our DFT code, with a search for lower electronic states, 3 runs (96 to 120 atoms): 40 to 200 s each on 16 vCPUs (Intel Xeon).", "r²SCAN+rVV10 single point on a slab in our DFT code, with a search for lower electronic states, 2 runs (96 to 120 atoms): 136 to 303 s each on 16 vCPUs (Intel Xeon).", "optB88-vdW single point on a slab in our DFT code, with a search for lower electronic states, 2 runs (96 to 120 atoms): 31 to 70 s each on 16 vCPUs (AMD EPYC, Intel Xeon).", "RPBE single point on a slab in our DFT code, with a search for lower electronic states, 2 runs (96 to 120 atoms): 27 to 35 s each on 16 vCPUs (AMD EPYC).", "searches for saddles and their ends with a learned potential, and not DFT (120 atoms): 24 s on one shared H100.", "rev-vdW-DF2 force constants of an adsorbate by finite differences in our DFT code, 4 runs (120 atoms): 912 to 1,291 s each on 16 vCPUs (AMD EPYC, Intel Xeon)."]}